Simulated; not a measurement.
{"formula": "Y3AgO6", "space_group": "P-1", "property": "surface energy and band edges", "of": {"face": "(0 1 -1)", "termination": "half a plane of AgO2, with Y at 1.01 Å beneath it as cut"}, "method": {"name": "r²SCAN on a slab, with HSE06 for the band edges that are marked so", "program": "dft", "known_error": "In our tests on ten faces, ionisation energies were on average 0.4 eV off in HSE06 and 0.8 in r²SCAN, and up to 1.1 and 1.7 too low (MgO), and seven faces' affinities 0.3 and 0.4 eV off on average, and up to 0.9 and 1.2; the surface energy is untested."}, "notes": ["The band edges are the crystal's own, and leave out the face's states in the gap.", "The cut leaves half of one plane on each side, and a face that ends in a whole plane can have very different values.", "The cut breaks 16.0 Y–O (2.27 to 2.34 Å) and 3.2 Ag–O (2.02 Å) bonds per nm², for the two new faces together.", "The slab is bare and stoichiometric. A learned potential (PET-OMat) chose its cut and starting positions, from which r²SCAN relaxed it, with its middle held. A reconstruction may have been missed.", "The remaining notes are on the crystal's structure and ground state.", "In our tests on oxides and fluorides of Cu or Ag that is beyond divalent, the gap in r²SCAN was typically 45 to 65% narrower than HSE06's, which may itself be too wide."], "caution": "Some of these results are doubtful; see the notes after them.", "values": {"surface_energy_J_per_m2": 1.57, "ionisation_energy_eV": 6.04, "electron_affinity_eV": 4.61, "ionisation_energy_hse06_eV": 6.66, "electron_affinity_hse06_eV": 4.2, "gap_at_face_eV": 0.96, "filled_surface_states_above_valence_top_eV": 0.28, "empty_surface_states_below_conduction_bottom_eV": 0.19, "tensile_surface_stress_averaged_over_directions_N_per_m": 0.7, "outer_atoms_move_out_from_slab_middle_A": {"O": {"least": -0.53, "greatest": 0.0}, "Ag": -0.36}}, "structure": {"cell": {"a": 3.565, "b": 5.534, "c": 7.016, "alpha": 90.11, "beta": 102.85, "gamma": 91.29}, "sites": [["Ag", "1a", 0, 0, 0], ["Y", "1b", 0, 0, 0.5], ["Y", "2i", 0.3862, 0.4685, 0.2351], ["O", "2i", 0.1296, 0.8002, 0.7879], ["O", "2i", 0.1662, 0.3134, 0.8935], ["O", "2i", 0.4773, 0.7436, 0.4714]], "relaxed_in": "r²SCAN", "starting_structure": "a guess, made by putting other elements into another crystal's structure, and relaxing or resizing it with learned potentials", "slab": {"atoms": 100, "thickness_A": 21.6, "surface_cell": {"a": 7.13, "b": 8.93, "gamma": 79.1}}}, "ground_state": {"method": "r²SCAN", "program": "dft", "energy_above_hull_meV_per_atom": 0, "magnetic_order": "none"}, "notes_on_the_results": {"notes": ["Relaxing moves O atoms by up to 1.8 Å, so the values are of a face that has rearranged, and may no longer end as it was cut."]}, "run_times": {"this_property": ["The learned potential PET-OMat, first guess at the structure, which DFT may not use (10 atoms): 10 s on 4 vCPUs (AMD EPYC).", "The learned potential PET-OMat, screening and relaxations of candidate slabs, 3 runs (at most 128 atoms): from 50 s (1 face) to 7.0 min (15 faces) on 16 vCPUs (AMD EPYC), summing to 8.9 min.", "r²SCAN relaxation in a fixed cell, 6 runs (cell with vacuum): from 15 s (60 atoms, 6 k-points, 5 steps) to 58 s (60 atoms, 9 k-points, 7 steps) on 16 vCPUs, summing to 4.2 min.", "r²SCAN single point, 11 runs: from 4 s (20 atoms, 4×4×4 k-mesh) to 2.6 min (100 atoms, 16 k-points, cell with vacuum) on 16 vCPUs, summing to 7.2 min.", "r²SCAN single point, 2 runs: 13 s (10 atoms, 108 k-points) and 37 s (40 atoms, 4 k-points, cell with vacuum) on 4 vCPUs (Intel Xeon).", "r²SCAN single point with band energies, 3 runs (bands at 20 k-points, cell with vacuum): from 75 s (60 atoms, 12 k-points) to 3.1 min (100 atoms, 16 k-points) on 16 vCPUs (Intel Xeon), summing to 6.0 min.", "r²SCAN single point with band energies, 2 runs (10 atoms, bands at 1 k-point): 8 s (48 k-points) and 12 s (108 k-points) on 4 vCPUs (Intel Xeon).", "HSE06 single point with band energies (10 atoms, 108 k-points, bands at 5 k-points): 26 s on 16 vCPUs (Intel Xeon).", "HSE06 single point, 3 runs (cell with vacuum): from 41 s (40 atoms, 9 k-points) to 4.3 min (60 atoms, 6 k-points) on 16 vCPUs, summing to 6.2 min.", "Together these used 8.8 vCPU-hours.", "These runs were for 3 cuts of its faces together."]}}